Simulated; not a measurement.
{"formula": "Ru2Zn3Sn2", "space_group": "Pnma", "property": "surface energy and work function", "of": {"face": "(1 0 0)", "termination": "RuZn, with Zn at 0.40 Å beneath it as cut"}, "method": {"name": "r²SCAN on a slab", "program": "dft", "known_error": "In our r²SCAN tests, work functions were 0.2 eV too low on average and up to 0.7 (37 faces of 16 crystals), and five elements' mean surface energies within 21% of measurement; compounds' are untested."}, "notes": ["The surface stress is rough: in our test on one face of a metal, it went from 0.8 to 1.9 N/m with the mesh and the thickness.", "The slab is bare and stoichiometric. A learned potential (PET-OMat) chose its cut and starting positions, from which r²SCAN relaxed it. A reconstruction may have been missed, and no other thickness was tried.", "The values leave out spin–orbit coupling."], "values": {"surface_energy_J_per_m2": 1.55, "work_function_eV": 4.6, "tensile_surface_stress_averaged_over_directions_N_per_m": 2.0, "outer_atoms_move_out_from_slab_middle_A": {"Ru": -0.21, "Zn": -0.33}}, "structure": {"cell": {"a": 8.217, "b": 4.14, "c": 13.746}, "sites": [["Ru", "4c", 0.0416, 0.25, 0.1446], ["Ru", "4c", 0.1497, 0.25, 0.3693], ["Zn", "4c", 0.1576, 0.25, 0.8681], ["Zn", "4c", 0.4118, 0.25, 0.7576], ["Zn", "4c", 0.4634, 0.25, 0.9604], ["Sn", "4c", 0.3451, 0.25, 0.1963], ["Sn", "4c", 0.3539, 0.25, 0.5226]], "relaxed_in": "r²SCAN", "starting_structure": "a measured one from the Crystallography Open Database", "slab": {"atoms": 56, "thickness_A": 16.4, "surface_cell": {"a": 4.14, "b": 13.75, "gamma": 90.0}}}, "ground_state": {"method": "r²SCAN", "program": "dft", "energy_above_hull_meV_per_atom": 0, "magnetic_order": "none"}, "notes_on_the_results": {"notes": ["The cut breaks 21.1 Zn–Sn (2.91 to 3.38 Å), 10.5 Ru–Sn (2.66 to 2.77 Å), 10.5 Ru–Zn (2.65 to 2.80 Å), 7.0 Zn–Zn (2.41 to 2.66 Å) and 3.5 Sn–Sn (3.23 Å) bonds per nm², for the two new faces together.", "Another cut of this face gives 1.62 J/m²."]}, "run_times": {"this_property": ["The learned potential PET-OMat, first guess at the structure, which DFT may not use (28 atoms): 7 s on 4 vCPUs (Intel Xeon).", "The learned potential PET-OMat, screening and relaxations of candidate slabs, 4 runs: from 67 s (at most 112 atoms, 1 face) to 8.1 min (at most 112 atoms, 13 faces) on 16 vCPUs, summing to 14 min.", "r²SCAN relaxation in a fixed cell, 6 runs (cell with vacuum): from 23 s (28 atoms, 45 k-points, 7 steps) to 7.9 min (56 atoms, 27 k-points, 7 steps) on 16 vCPUs, summing to 17 min.", "r²SCAN single point, 9 runs: from 38 s (28 atoms, 98 k-points, cell with vacuum) to 5.1 min (56 atoms, 56 k-points, cell with vacuum) on 16 vCPUs, summing to 21 min.", "Together these used 14 vCPU-hours.", "These runs were for 6 cuts of its faces together."]}}